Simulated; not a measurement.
{"formula": "Ac2MnSnS6", "space_group": "P2_1/c", "property": "relaxed structure and formation energy", "method": {"name": "r²SCAN", "program": "dft", "known_error": "On compounds other than oxides and halides in our tests, it missed measured formation enthalpies by 0.06 eV per atom and volumes by 1.6% on average."}, "notes": ["A learned potential took the relaxation's first steps, and DFT finished it. No distortion of lower symmetry was looked for, except any that an order of spins or orbitals brings, so the crystal may be unstable against one.", "The values with spin–orbit coupling rest on a further run, with no atom moved and the spins started along c. All the others leave it out.", "The hull is built from a list of measured and predicted phases of these elements, in the same method. Most of those were relaxed by a learned potential and then loosely by DFT, which in a few left the potential's cell as it was.", "In our tests the cohesive energies of 22 transition metals missed by 0.4 eV per atom on average, and a compound carries its elements' errors in proportion.", "A label such as S1 counts that element's sites, in the structure's order.", "Our list of phases has no other structure of this formula, so none was compared.", "Actinium has no stable isotope, so this crystal is radioactive.", "r²SCAN can choose the wrong magnetic order, or give one to a crystal that really has none."], "caution": "Some of these results are doubtful; see the notes after them.", "values": {"formation_energy_eV_per_atom": -1.66, "energy_above_hull_meV_per_atom": 2, "cohesive_energy_eV_per_atom": 4.79, "band_gap_eV": 0.98, "gap_is_direct": false, "least_direct_gap_eV": 1.11, "density_g_per_cm3": 5.73, "volume_Å3_per_atom": 23.78, "magnetic_order": "antiferromagnetic", "kind_of_order_is_decided_in_this_method": true, "net_moment_μB_per_formula_unit": 0.0, "formation_energy_with_spin_orbit_eV_per_atom": -1.654, "band_gap_with_spin_orbit_eV": 0.98, "dimensions_of_bonding": 3, "is_polar": false, "nearest_neighbours_Å": {"Mn–S": 2.49, "Sn–S": 2.54, "Ac–S": 3.0}, "neighbours": {"Mn": "6 S (2 at 2.49, 2 at 2.54 and 2 at 2.64 Å) [MnS₆ octahedron, angles 87 to 93°]", "Ac": "8 S at 3.00 to 3.32 Å [1 more S at 3.89 Å]", "Sn": "6 S (2 at 2.54, 2 at 2.56 and 2 at 2.64 Å) [SnS₆ octahedron]", "S1": "1 Sn at 2.56 Å, 1 Mn at 2.64 Å (Sn–S–Mn 145°) and 3 Ac (1 at 3.03, 1 at 3.15 and 1 at 3.32 Å)", "S2": "1 Mn at 2.54 Å, 1 Sn at 2.64 Å (Mn–S–Sn 146°) and 3 Ac (1 at 3.04, 1 at 3.15 and 1 at 3.32 Å)", "S3": "1 Mn at 2.49 Å, 1 Sn at 2.54 Å (Mn–S–Sn 149°) and 2 Ac at 3.00 Å"}, "shortest_distances_of_other_pairs_Å": {"Ac–Sn": 3.84, "Mn–Ac": 3.85}, "lowest_mixture_of_other_formulas": [{"formula": "Ac2SnS5", "space_group": "Pbam", "share_of_atoms": 0.8, "formation_energy_eV_per_atom": -1.798, "structure_is_by_analogy": true}, {"formula": "MnS", "space_group": "F-43m", "share_of_atoms": 0.2, "formation_energy_eV_per_atom": -1.12, "structure_is_from": "the Materials Project"}], "energy_above_that_mixture_meV_per_atom": 2}, "structure": {"cell": {"a": 6.702, "b": 7.315, "c": 11.77, "beta": 124.5}, "sites": [["Mn", "2a", 0, 0, 0], ["Ac", "4e", 0.2195, 0.0929, 0.7506], ["Sn", "2d", 0.5, 0, 0.5], ["S", "4e", 0.1376, 0.1885, 0.451], ["S", "4e", 0.263, 0.6906, 0.4527], ["S", "4e", 0.3461, 0.0149, 0.2473]], "relaxed_in": "r²SCAN", "before_relaxation": {"source": "a calculated one from the Alexandria database", "space_group": "P2_1/c", "cell": {"a": 6.689, "b": 7.355, "c": 11.764, "beta": 124.4}, "sites": [["Mn", "2a", 0, 0, 0], ["Ac", "4e", 0.2171, 0.0969, 0.7505], ["Sn", "2d", 0.5, 0, 0.5], ["S", "4e", 0.1326, 0.1877, 0.4497], ["S", "4e", 0.2615, 0.6863, 0.4521], ["S", "4e", 0.347, 0.0147, 0.245]]}}, "notes_on_the_results": {"notes": ["Through its 6 S, Mn shares faces with 2 Ac, edges with 4 Ac, and corners with 2 Ac and 6 Sn. Through its 8 S, Ac shares faces with 1 Mn and 1 Sn, edges with 2 Mn, 4 Ac and 2 Sn, and corners with 1 Mn, 6 Ac and 1 Sn. Through its 6 S, Sn shares faces with 2 Ac, edges with 4 Ac, and corners with 6 Mn and 2 Ac.", "The formation energy is relative to antiferromagnetic δ-Mn (lower in r²SCAN than its usual form), fcc Ac, grey Sn and orthorhombic S₈.", "The MnS in the mixture lies 45 meV per atom below its usual form, which is in space group Fm-3m (COD 9008675).", "The band gap is indirect, from Γ to the zone-boundary point k = (0.5, 0.5, 0). The least direct gap lies at the zone-boundary point k = (0, 0, 0.5). Here k is in the reciprocal axes of the conventional cell.", "Without a U, the gap in r²SCAN of a compound with moments on an open d shell can be several times too narrow."]}, "run_times": {"relaxation_and_ground_state": ["The learned potential PET-OMat, first guess at the structure, which DFT may not use (20 atoms): 8 s on 4 vCPUs (AMD EPYC).", "r²SCAN single point (20 atoms, 24 k-points, spin-polarised): 79 s on 4 vCPUs (Intel Xeon).", "r²SCAN single point, 14 runs (spin-polarised): from 23 s (20 atoms, 48 k-points, light settings) to 1.9 min (20 atoms, 90 k-points) on 16 vCPUs (Intel Xeon), summing to 13 min.", "r²SCAN relaxation, 2 runs (20 atoms, spin-polarised): 3.3 min (24 k-points, 5 steps) and 7.7 min (48 k-points, 7 steps) on 16 vCPUs (Intel Xeon).", "r²SCAN single point with band energies, 5 runs (20 atoms, spin-polarised): from 41 s (90 k-points, bands at 9 k-points) to 3.4 min (90 k-points, bands at 181 k-points) on 16 vCPUs, summing to 8.8 min.", "r²SCAN+SOC single point with band energies (20 atoms, 24 k-points, bands at 12 k-points): 3.0 min on 16 vCPUs (Intel Xeon).", "Together these used 9.6 vCPU-hours."]}}